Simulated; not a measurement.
{"formula": "NaInSnBr4", "space_group": "P2_1/m", "property": "relaxed structure and formation energy", "method": {"name": "r²SCAN+rVV10", "program": "dft", "known_error": "On layered crystals in our tests, it missed measured formation enthalpies by 0.08 eV per atom and volumes by 1.9% on average. Its competing phases and elements may have used any of our builds. Put on one zero, their energies agreed within 0.13 meV per atom in nine of ten, but about one magnetic run in fifty ended in another state."}, "notes": ["DFT took every step of the relaxation. No distortion of lower symmetry was looked for, except any that an order of spins or orbitals brings, so the crystal may be unstable against one.", "The values with spin–orbit coupling rest on a further run, with no atom moved. All the others leave it out.", "The hull is built from a list of measured and predicted phases of these elements, in the same method. Most of those were relaxed by a learned potential and then loosely by DFT, which in a few left the potential's cell as it was.", "A label such as Br1 counts that element's sites, in the structure's order.", "The formation energy is relative to bcc Na, fcc In, grey Sn and solid Br₂.", "Our list of phases has no other structure of this formula, so none was compared.", "The gap of a halide in r²SCAN+rVV10 is typically 25 to 35% too narrow, by our tests."], "caution": "Some of these results are doubtful; see the notes after them.", "values": {"formation_energy_eV_per_atom": -0.975, "energy_above_hull_meV_per_atom": 115, "cohesive_energy_eV_per_atom": 2.86, "band_gap_eV": 2.74, "gap_is_direct": false, "least_direct_gap_eV": 2.77, "density_g_per_cm3": 4.2, "volume_Å3_per_atom": 32.55, "magnetic_order": "none", "formation_energy_with_spin_orbit_eV_per_atom": -0.967, "band_gap_with_spin_orbit_eV": 2.67, "least_direct_gap_with_spin_orbit_eV": 2.7, "dimensions_of_bonding": 2, "is_polar": false, "nearest_neighbours_Å": {"Sn–Br": 2.71, "Na–Br": 2.74, "In–Br": 2.87}, "neighbours": {"Na": "4 Br (1 at 2.74, 1 at 2.80 and 2 at 2.81 Å) [NaBr₄, with angles of 82, 105, 117 and 123°]", "In": "2 Br at 2.87 and 3.19 Å (93° apart) [4 more Br at 3.54 to 3.63 Å]", "Sn": "3 Br (2 at 2.71 and 1 at 2.84 Å) [SnBr₃ trigonal pyramid]", "Br1": "1 Na at 2.80 Å, 1 Sn at 2.84 Å and 1 In at 3.19 Å", "Br2": "1 Na at 2.74 Å and 1 In at 2.87 Å", "Br3": "1 Sn at 2.71 Å and 1 Na at 2.81 Å"}, "shortest_distances_of_other_pairs_Å": {"Na–Sn": 3.55}, "lowest_mixture_of_other_formulas": [{"formula": "InBr3", "space_group": "C2/m", "share_of_atoms": 0.571, "formation_energy_eV_per_atom": -1.007, "structure_is_from": "the Materials Project"}, {"formula": "NaBr", "space_group": "Fm-3m", "share_of_atoms": 0.286, "formation_energy_eV_per_atom": -1.8, "structure_is_from": "the Materials Project"}, {"formula": "Sn", "share_of_atoms": 0.143}], "energy_above_that_mixture_meV_per_atom": 115}, "structure": {"cell": {"a": 7.348, "b": 7.138, "c": 9.273, "beta": 110.46}, "sites": [["Na", "2e", 0.2291, 0.25, 0.1804], ["In", "2e", 0.7348, 0.25, 0.5694], ["Sn", "2e", 0.7227, 0.25, 0.1138], ["Br", "2e", 1.0421, 0.25, 0.3968], ["Br", "2e", 1.032, 0.25, 0.869], ["Br", "4f", 0.5333, -0.008, 0.2241]], "relaxed_in": "r²SCAN+rVV10", "before_relaxation": {"source": "a calculated one from the Alexandria database", "space_group": "P2_1/m", "cell": {"a": 8.177, "b": 8.292, "c": 8.641, "beta": 104.7}, "sites": [["Na", "2e", 0.2002, 0.25, 0.169], ["In", "2e", 0.6688, 0.25, 0.5266], ["Sn", "2e", 0.6751, 0.25, 0.0209], ["Br", "2e", 0.9325, 0.25, 0.3222], ["Br", "2e", 0.9453, 0.25, 0.8747], ["Br", "4f", 0.466, 0.0103, 0.2217]]}}, "notes_on_the_results": {"notes": ["The crystal's relaxation moved far from the starting structure.", "Through its 4 Br, Na shares an edge with 1 Sn, and a corner with 1 Sn. Through its 3 Br, Sn shares an edge with 1 Na, and a corner with 1 Na. That count leaves out In.", "The strongest bonds, judged by their lengths, form layers, and the shortest contact between those is Br–Br at 3.45 Å.", "Started from a learned potential's guess instead, DFT relaxes the crystal into another form, which isn't clearly lower.", "No moments survive from a start with parallel spins.", "The band gap is indirect, from the zone-boundary point k = (0.5, 0, 0) to a point near k = (0.5, 0.17, 0). At their nearest, the two edges' k-points lie 0.15 Å⁻¹ apart. The least direct gap lies at a point near k = (0.5, 0.13, 0). Here k is in the reciprocal axes of the conventional cell."]}, "run_times": {"relaxation_and_ground_state": ["The learned potential PET-MAD, first guess at the structure, which DFT may not use (14 atoms): 17 s on 4 vCPUs (AMD EPYC).", "r²SCAN+rVV10 single point, 2 runs (14 atoms, 3×3×3 k-mesh, spin-polarised): 9 to 14 s each on 16 vCPUs (Intel Xeon).", "r²SCAN+rVV10 single point (14 atoms, 18 k-points): 12 s on 4 vCPUs (Intel Xeon).", "r²SCAN+rVV10 relaxation, 7 runs (14 atoms): from 14 s (24 k-points, 6 steps) to 68 s (12 k-points, 17 steps) on 16 vCPUs (Intel Xeon), summing to 2.8 min.", "r²SCAN+rVV10 single point with band energies, 3 runs (14 atoms, 24 k-points): from 10 s (bands at 39 k-points) to 13 s (bands at 77 k-points) on 16 vCPUs (Intel Xeon), summing to 33 s.", "r²SCAN+rVV10+SOC single point with band energies (14 atoms, 18 k-points, bands at 15 k-points): 13 s on 16 vCPUs (Intel Xeon).", "Together these used 65 vCPU-minutes."]}}